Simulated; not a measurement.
{"formula": "CaTiIrO6", "space_group": "P-31c", "property": "Raman spectrum", "method": {"name": "harmonic modes at Γ, from force constants by displacements in r²SCAN, and Raman tensors by perturbation theory in PBEsol, with Placzek's formula for a powder's areas at 532 nm and 300 K, off resonance", "program": "The DFT code, with our own scripts for the modes, their symmetries and their areas", "known_error": "In our tests on 11 magnets with a gap, ten of them with a U, half of 62 measured Raman lines were met within 1.2%, and nine in ten within 3.8%; none of those crystals had an imaginary mode at Γ."}, "notes": ["Strongest means of largest area. Widths aren't calculated, and a narrow line may stand taller.", "At third order the DFT code takes a magnet only in a GGA without a U, whose gap is usually far too narrow, and the response may then be several times too large. So the lines' areas, the permittivity and any longitudinal frequency are unsettled, and nothing that rests on them counts as a value.", "Only a few kinds of bond are examined in naming a mode's motion, so it may also stretch others.", "The magnetic order has less symmetry than the atoms, and the modes are averaged over its domains, so any splitting that it causes is left out.", "Scattering by magnons is left out.", "The values leave out spin–orbit coupling.", "The remaining notes are on the crystal's structure and ground state.", "With spin–orbit coupling a gap in r²SCAN is usually too narrow, so it needn't be nearer the real one than the gap without.", "The magnetic orders were compared without spin–orbit coupling, which is strong on Ir, and can change which is lowest.", "r²SCAN can choose the wrong magnetic order, or give one to a crystal that really has none."], "caution": "Some of these results are doubtful; see the notes after them.", "structure": {"cell": {"a": 5.121, "c": 10.014}, "sites": [["Ca", "2b", 0, 0, 0], ["Ti", "2c", "1/3", "2/3", 0.25], ["Ir", "2d", "2/3", "1/3", 0.25], ["O", "12i", 0.0049, 0.3695, 0.6443]], "relaxed_in": "r²SCAN", "starting_structure": "a calculated one from the Alexandria database"}, "values": {"lines_allowed_by_symmetry": 11, "strongest_line_cm-1": null, "strongest_line_percent_of_area": null, "strongest_line_efficiency_1e-9_per_cm_per_sr": null, "total_efficiency_1e-9_per_cm_per_sr": null, "lines": [{"frequency_cm-1": 70, "symmetry": "Eg", "area_percent_of_strongest": null, "kinetic_energy_and_motion": "Ir 59%, O 26%"}, {"frequency_cm-1": 212, "symmetry": "Eg", "area_percent_of_strongest": null, "kinetic_energy_and_motion": "O 67%, Ti 32%"}, {"frequency_cm-1": 247, "symmetry": "Eg", "area_percent_of_strongest": null, "kinetic_energy_and_motion": "O 71%, Ti 28%"}, {"frequency_cm-1": 313, "symmetry": "Eg", "area_percent_of_strongest": null, "kinetic_energy_and_motion": "O 51%, Ir 28%, Ti 20%"}, {"frequency_cm-1": 321, "symmetry": "A1g", "area_percent_of_strongest": null, "kinetic_energy_and_motion": "O 100%"}, {"frequency_cm-1": 408, "symmetry": "Eg", "area_percent_of_strongest": null, "kinetic_energy_and_motion": "O 96%"}, {"frequency_cm-1": 473, "symmetry": "Eg", "area_percent_of_strongest": null, "kinetic_energy_and_motion": "O 100%; stretches Ti–O"}, {"frequency_cm-1": 582, "symmetry": "Eg", "area_percent_of_strongest": null, "kinetic_energy_and_motion": "O 97%; stretches Ir–O"}, {"frequency_cm-1": 636, "symmetry": "Eg", "area_percent_of_strongest": null, "kinetic_energy_and_motion": "O 91%; stretches Ir–O"}, {"frequency_cm-1": 645, "symmetry": "A1g", "area_percent_of_strongest": null, "kinetic_energy_and_motion": "O 100%; stretches Ti–O"}, {"frequency_cm-1": 712, "symmetry": "A1g", "area_percent_of_strongest": null, "kinetic_energy_and_motion": "O 100%; stretches Ir–O"}], "optical_modes_by_where_symmetry_allows_them": {"Raman": "3A1g + 8Eg", "infrared": "5A2u + 9Eu", "neither Raman nor infrared": "4A1u + 5A2g"}, "mean_electronic_permittivity_in_PBEsol": null}, "ground_state": {"method": "r²SCAN", "program": "dft", "energy_above_hull_meV_per_atom": 39, "magnetic_order": "antiferromagnetic", "kind_of_order_is_decided_in_this_method": false}, "notes_on_the_results": {"notes": ["By the unsettled areas, the line of largest area, at 321 cm⁻¹ and of symmetry A1g, has an efficiency of 28038 × 10⁻⁹ per cm and steradian, and 37% of the area of all the lines. Together, they have 76353 × 10⁻⁹ per cm and steradian.", "In the vibration at 321 cm⁻¹, with the largest move of an atom taken as 0.1 Å, the first-order changes of length include +0.03 Å for Ca–O (2.37 Å long).", "With a least direct gap of only 0.35 eV in PBEsol, the Raman strengths are rough, and in our test a gap of 1.2 eV gave ZnO the wrong strongest line. They grow fast as a gap narrows, so any error in the gap shows in them, and a laser of 2.33 eV that is near the real gap, or above it, gives other strengths, by resonance.", "An imaginary frequency means that in r²SCAN the crystal would distort along that vibration. Moving the atoms along the vibration at 56i cm⁻¹ would lower the space group to P-3.", "An imaginary mode, A2g at 56i cm⁻¹, isn't Raman-active, and so isn't among the lines.", "Its harmonic spectrum, by frozen waves, has a mode of 56i cm⁻¹ at Γ, so the crystal may distort at 0 K, and all of this is for the undistorted structure.", "The remaining notes are on the crystal's structure and ground state.", "The magnetic order is undecided, since the states that were compared may fill their orbitals differently.", "The ground state's band edges weren't searched for again with spin–orbit coupling, so its gap with that may be too wide.", "Without a U, the gap in r²SCAN of a compound with moments on an open d shell can be several times too narrow."]}, "run_times": {"this_property": ["r²SCAN finite-difference Γ-point phonons with their ground state (36 atoms, 54 k-points, spin-polarised): 19 min on 16 vCPUs (Intel Xeon).", "PBEsol single point (36 atoms, 24 k-points, spin-polarised): 26 s on 4 vCPUs (Intel Xeon).", "PBEsol single point (36 atoms, 90 k-points, spin-polarised): 24 s on 16 vCPUs (Intel Xeon).", "PBEsol DFPT Raman tensors and χ⁽²⁾ with their ground state (36 atoms, 45 k-points, 192-point k-mesh for the field's response in a reduced basis, spin-polarised): 1.9 h on 32 vCPUs (Intel Xeon).", "PBEsol single point with band energies, 3 runs (36 atoms, 90 k-points, spin-polarised): from 39 s (bands at 47 k-points) to 2.5 min (bands at 121 k-points) on 16 vCPUs (Intel Xeon), summing to 4.0 min.", "Together these used 69 vCPU-hours."]}}